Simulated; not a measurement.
{"formula": "Ti6Al2N", "space_group": "P-3m1", "property": "surface energy and work function", "of": {"face": "(1 0 -1 1)", "terminations": ["half a plane of Ti, with 2 Ti at 0.52 Å beneath it as cut", "half a plane of Ti, with TiAl at 1.17 Å beneath it as cut"]}, "method": {"name": "r²SCAN on a slab", "program": "dft", "known_error": "In our r²SCAN tests on four faces of Fe and Ni, work functions were 0.25 to 1.0 eV too low, and Fe's mean surface energy matched measurement; other magnets' are untested."}, "notes": ["The slab was started in the crystal's magnetic order, and no other was tried at the face.", "The surface stress is rough: in our test on one face of a metal, it went from 0.8 to 1.9 N/m with the mesh and the thickness.", "The cut leaves half of one plane on each side, and a face that ends in a whole plane can have very different values.", "The cut breaks 25.2 Ti–Al (2.87 to 2.89 Å), 25.2 Ti–Ti (2.85 to 2.94 Å) and 2.5 Ti–N (2.07 Å) bonds per nm², for the two new faces together.", "The slab's two sides differ, so its energy and stress are their means, and any pair of numbers is in the order of the terminations.", "The slab is bare and stoichiometric. A learned potential (PET-OMat) chose its cut and starting positions, from which r²SCAN relaxed it, with its middle held. A reconstruction may have been missed, and no other thickness was tried."], "caution": "The crystal's structure or ground state is in some doubt; see the notes after the results.", "values": {"mean_surface_energy_J_per_m2": 2.28, "work_function_eV": [3.68, 3.76], "mean_tensile_surface_stress_averaged_over_directions_N_per_m": 1.1, "outer_atoms_move_out_from_slab_middle_A": [{"Ti": -0.14}, {"Ti": -0.12}]}, "structure": {"cell": {"a": 5.778, "c": 4.708}, "sites": [["Ti", "6i", 0.1681, 0.8319, 0.256], ["Al", "2d", "1/3", "2/3", 0.7552], ["N", "1a", 0, 0, 0]], "relaxed_in": "r²SCAN", "starting_structure": "a guess, made by putting other elements into another crystal's structure, and relaxing or resizing it with learned potentials", "slab": {"atoms": 54, "thickness_A": 10.3, "surface_cell": {"a": 5.78, "b": 13.74, "gamma": 90.0}}}, "ground_state": {"method": "r²SCAN", "program": "dft", "energy_above_hull_meV_per_atom": 8, "magnetic_order": "antiferromagnetic", "kind_of_order_is_decided_in_this_method": false}, "notes_on_the_results": {"notes": ["Another cut of this face gives 2.28 J/m², as the mean of its two sides.", "Another cut of this face gives 2.32 J/m².", "The remaining notes are on the crystal's structure and ground state.", "The magnetic order is undecided, since the lowest states are too close to rank with confidence. Only some starts reach its moments, and DFT often gives such a metal moments that the real one lacks, so this one's may not be real."]}, "run_times": {"this_property": ["The learned potential PET-OMat, first guess at the structure, which DFT may not use (18 atoms): 8 s on 4 vCPUs (Intel Xeon).", "The learned potential PET-OMat, screening and relaxations of candidate slabs, 5 runs: from 31 s (at most 96 atoms, 1 face) to 74 s (at most 96 atoms, 10 faces) on 16 vCPUs, summing to 3.8 min.", "r²SCAN relaxation in a fixed cell, 3 runs (spin-polarised, cell with vacuum): from 3.1 min (36 atoms, 49 k-points, 5 steps) to 18 min (54 atoms, 21 k-points, 6 steps) on 16 vCPUs, summing to 35 min.", "r²SCAN relaxation in a fixed cell, 2 runs (54 atoms, 21 k-points, spin-polarised, cell with vacuum): 66 min (7 steps) and 71 min (6 steps) on 32 vCPUs (AMD EPYC).", "r²SCAN single point, 7 runs (spin-polarised): from 27 s (18 atoms, 700 k-points) to 18 min (54 atoms, 40 k-points, cell with vacuum) on 16 vCPUs, summing to 48 min.", "r²SCAN single point (54 atoms, 40 k-points, spin-polarised, cell with vacuum): 50 min on 32 vCPUs (AMD EPYC).", "r²SCAN relaxation in a fixed cell, with its SCF unconverged, 2 runs (54 atoms, 21 k-points, spin-polarised, cell with vacuum): 19 min each on 16 vCPUs (AMD EPYC).", "r²SCAN single point, with its SCF unconverged (54 atoms, 40 k-points, spin-polarised, cell with vacuum): 71 min on 16 vCPUs (AMD EPYC).", "Together these used 152 vCPU-hours.", "These runs were for 5 cuts of its faces together."]}}